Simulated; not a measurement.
{"material": "amorphous Y₀.₇Ga₀.₃O₁.₅ on GaN", "family": "amorphous insulators on GaN and silicon carbide", "design": {"channel": "GaN", "host": "Y", "guest": "Ga", "share": 0.3, "nitrogen": 0}, "what": "one cell of amorphous Y₀.₇Ga₀.₃O₁.₅", "formula": "Ga12Y28O60", "method": "Quenched from the melt with the learned potential PET-MAD, which also gave the vibrations, and relaxed with its cell in r²SCAN (our DFT code). The gap with vibrations is from one snapshot, so its difference from the gap at rest is noisy. A gap is at Γ. It passes over one filled level for every 20 anions, and up to as many empty ones that are spread over fewer than ten atoms. The optical permittivity is from r²SCAN in VASP.", "check_against_measurements": {"summary": "Barriers for holes were compared with 18 photoemission values from three groups, mostly of simple oxides on GaN. A change of insulator within one group's values was 0.63 eV off, against 1.03 eV for predicting no change, but among the metal oxides alone it was hardly better than predicting no change. Barriers for electrons failed the same check (1.6 eV off, no better than no change), and oxynitrides, the interface's own dipole and the other properties are unchecked.", "properties": {"barrier for holes": {"bar": "missed, with an error in a change of 0.63 eV, where 0.5 was allowed and predicting no change gives 1.03", "least_change_taken_as_resolved": "0.65 eV"}}, "failed": {"barrier for electrons": "an error in a change of 1.63 eV, against a bar of 0.50 and 1.60 for predicting no change"}}, "known_limit": "Against 12 measured cases on GaN and SiC, ten of this method's conduction edges were within about 0.8 eV, as often high as low. MgO's was about 3 eV too low, and that of an oxide of Al and Ti 1.5 eV too high. So a change in the barrier for electrons between insulators was no better than predicting none.", "caveats": ["By our own rule, a cell is partly crystallised if its cations' strongest Bragg peak is over half a perfect crystal's. Glassy ones have 0.15 to 0.4 of it, and some lie between.", "The hybrid's gaps of these glasses can miss those of real films by about 2 eV either way. Silica's is 9.9 eV against a measured 8.9 (Afanas'ev and Stesmans, 2000), and MgO's barriers on GaN are 2.3 eV for holes and 0.1 for electrons, against a measured 1.2 and 2.8 (Supardan and colleagues, 2019)."], "quench_ps": 14.4, "partly_crystallised": false, "density_g_cm3": 4.746, "optical_permittivity_zz": 3.546, "gap_ev": {"r2scan": 3.604, "hse06": 4.638, "dielectric_dependent_pbe0": 5.664, "dielectric_dependent_pbe0_with_vibrations": 5.406}, "cations": {"Ga": {"anions_around": 4.167, "median_bond_angstrom": 1.869}, "Y": {"anions_around": 5.964, "median_bond_angstrom": 2.272}}, "largest_force_left_ev_angstrom": 0.047, "structure_from_learned_potential": {"lattice_angstrom": [[11.488, 0.0, 0.0], [0.0, 11.488, 0.0], [0.0, 0.0, 11.488]], "sites_fractional": [["O", 0.1928, 0.1761, 0.2669], ["Ga", 0.1921, 0.9445, 0.5784], ["Y", 0.2391, 0.9435, 0.8683], ["O", 0.8425, 0.9174, 0.7493], ["Ga", 0.8479, 0.0952, 0.0727], ["O", 0.254, 0.9199, 0.4302], ["Y", 0.5194, 0.1666, 0.9316], ["Ga", 0.5597, 0.0671, 0.2301], ["O", 0.7809, 0.8369, 0.4845], ["Y", 0.2858, 0.4105, 0.0664], ["Y", 0.2566, 0.2177, 0.6927], ["O", 0.882, 0.1857, 0.6514], ["O", 0.9899, 0.3728, 0.0479], ["O", 0.6235, 0.9395, 0.3051], ["O", 0.8366, 0.1632, 0.9259], ["Y", 0.0196, 0.8828, 0.0752], ["O", 0.031, 0.6516, 0.4271], ["O", 0.7817, 0.5239, 0.0888], ["Y", 0.2909, 0.1136, 0.4041], ["O", 0.7694, 0.7038, 0.2299], ["O", 0.3079, 0.9384, 0.6867], ["Y", 0.5489, 0.2286, 0.6039], ["O", 0.1508, 0.5388, 0.9593], ["O", 0.0026, 0.891, 0.2748], ["O", 0.3866, 0.5056, 0.926], ["O", 0.5637, 0.735, 0.6925], ["O", 0.6613, 0.2574, 0.7597], ["O", 0.9127, 0.6947, 0.735], ["O", 0.4157, 0.4977, 0.6783], ["Y", 0.7706, 0.2449, 0.3467], ["Y", 0.0426, 0.2245, 0.9173], ["Y", 0.4321, 0.8502, 0.3361], ["O", 0.9018, 0.3962, 0.8324], ["O", 0.4165, 0.2447, 0.0707], ["O", 0.612, 0.3436, 0.9816], ["O", 0.1837, 0.2561, 0.0391], ["Y", 0.1364, 0.7796, 0.3446], ["O", 0.2101, 0.9354, 0.0675], ["Y", 0.5545, 0.3474, 0.1641], ["Y", 0.9637, 0.1017, 0.5114], ["O", 0.9487, 0.4887, 0.6039], ["O", 0.3156, 0.7599, 0.9298], ["O", 0.0128, 0.1031, 0.0731], ["Y", 0.0304, 0.5285, 0.7818], ["Ga", 0.7959, 0.5454, 0.2629], ["O", 0.6158, 0.9439, 0.8281], ["Y", 0.7617, 0.0854, 0.7638], ["Y", 0.7265, 0.7722, 0.7928], ["Ga", 0.984, 0.8447, 0.7466], ["O", 0.7973, 0.0628, 0.412], ["Y", 0.8855, 0.6839, 0.5369], ["Y", 0.5461, 0.8893, 0.0078], ["O", 0.1676, 0.1173, 0.8237], ["Y", 0.0407, 0.2698, 0.1994], ["O", 0.6037, 0.0589, 0.076], ["O", 0.2207, 0.4673, 0.4971], ["Y", 0.8074, 0.3594, 0.9967], ["Y", 0.5243, 0.4233, 0.8255], ["O", 0.1682, 0.3804, 0.7295], ["O", 0.5874, 0.2073, 0.2957], ["O", 0.4324, 0.8123, 0.1432], ["O", 0.0462, 0.8826, 0.599], ["Y", 0.8152, 0.8816, 0.2891], ["Ga", 0.2749, 0.6125, 0.8813], ["O", 0.4031, 0.0161, 0.945], ["O", 0.4021, 0.0365, 0.2619], ["Ga", 0.6494, 0.4756, 0.4389], ["O", 0.3153, 0.7025, 0.3474], ["Y", 0.3316, 0.5223, 0.3499], ["Ga", 0.2581, 0.4935, 0.6493], ["Y", 0.2818, 0.1089, 0.1104], ["Ga", 0.2848, 0.7895, 0.0877], ["Ga", 0.5354, 0.5932, 0.6251], ["Y", 0.0366, 0.4568, 0.4344], ["O", 0.2039, 0.6201, 0.7343], ["O", 0.4317, 0.2518, 0.7754], ["O", 0.1727, 0.454, 0.23], ["O", 0.966, 0.2601, 0.3987], ["Ga", 0.7836, 0.6845, 0.0682], ["O", 0.7786, 0.5673, 0.436], ["O", 0.8275, 0.942, 0.1037], ["Y", 0.8053, 0.3699, 0.6701], ["O", 0.8212, 0.2292, 0.163], ["O", 0.1558, 0.104, 0.5526], ["O", 0.5145, 0.5521, 0.4683], ["O", 0.6267, 0.0548, 0.6057], ["Ga", 0.6701, 0.9573, 0.4743], ["O", 0.9388, 0.4731, 0.2686], ["O", 0.377, 0.2132, 0.5364], ["O", 0.6823, 0.4271, 0.2875], ["O", 0.6831, 0.334, 0.5104], ["Y", 0.0369, 0.5569, 0.115], ["O", 0.4186, 0.461, 0.1986], ["O", 0.5207, 0.8854, 0.4971], ["Y", 0.4956, 0.9126, 0.676], ["O", 0.937, 0.7084, 0.037], ["O", 0.6754, 0.7439, 0.9694], ["O", 0.1541, 0.724, 0.1552], ["O", 0.0645, 0.8709, 0.8772], ["O", 0.6554, 0.51, 0.7018]]}, "structure_after_r2scan": {"lattice_angstrom": [[11.499, -0.063, -0.198], [-0.063, 11.075, -0.026], [-0.198, -0.026, 11.78]], "sites_fractional": [["O", 0.2019, 0.1831, 0.2702], ["Ga", 0.1801, 0.937, 0.5863], ["Y", 0.2271, 0.9463, 0.8719], ["O", 0.8139, 0.8987, 0.754], ["Ga", 0.8353, 0.0979, 0.0777], ["O", 0.2438, 0.9052, 0.4464], ["Y", 0.5158, 0.1566, 0.9315], ["Ga", 0.5531, 0.0606, 0.233], ["O", 0.7824, 0.8345, 0.4844], ["Y", 0.2993, 0.4085, 0.0564], ["Y", 0.2596, 0.2061, 0.6932], ["O", 0.8796, 0.1816, 0.6558], ["O", 0.9868, 0.3712, 0.0467], ["O", 0.6223, 0.9339, 0.3122], ["O", 0.8286, 0.1576, 0.9286], ["Y", 0.0114, 0.8861, 0.0828], ["O", 0.0443, 0.6614, 0.4432], ["O", 0.7621, 0.5141, 0.0911], ["Y", 0.2845, 0.1012, 0.4087], ["O", 0.7669, 0.7032, 0.2267], ["O", 0.2989, 0.9493, 0.6946], ["Y", 0.5491, 0.2386, 0.5999], ["O", 0.16, 0.5405, 0.9477], ["O", 0.0012, 0.889, 0.2775], ["O", 0.3969, 0.5048, 0.9148], ["O", 0.5489, 0.7427, 0.7086], ["O", 0.6675, 0.2744, 0.7504], ["O", 0.9199, 0.6854, 0.7432], ["O", 0.4319, 0.4834, 0.6562], ["Y", 0.7666, 0.2474, 0.3433], ["Y", 0.0372, 0.2169, 0.9251], ["Y", 0.4438, 0.8322, 0.3379], ["O", 0.9154, 0.3916, 0.8306], ["O", 0.4218, 0.2484, 0.0723], ["O", 0.6115, 0.339, 0.9707], ["O", 0.1841, 0.2515, 0.0416], ["Y", 0.1404, 0.7745, 0.3393], ["O", 0.2009, 0.939, 0.0693], ["Y", 0.5715, 0.3567, 0.1539], ["Y", 0.9579, 0.105, 0.5156], ["O", 0.9592, 0.4893, 0.607], ["O", 0.3195, 0.7656, 0.9339], ["O", 0.0005, 0.1066, 0.085], ["Y", 0.0477, 0.5224, 0.7758], ["Ga", 0.8078, 0.5437, 0.2585], ["O", 0.5862, 0.9893, 0.8345], ["Y", 0.7518, 0.084, 0.7648], ["Y", 0.7254, 0.7271, 0.793], ["Ga", 0.9662, 0.8493, 0.7615], ["O", 0.7946, 0.0644, 0.4132], ["Y", 0.9033, 0.698, 0.5467], ["Y", 0.5264, 0.8776, 0.9984], ["O", 0.1584, 0.1219, 0.822], ["Y", 0.0507, 0.276, 0.2], ["O", 0.5883, 0.0437, 0.0831], ["O", 0.2221, 0.4641, 0.4868], ["Y", 0.8059, 0.3585, 0.9847], ["Y", 0.5321, 0.4221, 0.8186], ["O", 0.1819, 0.3805, 0.7153], ["O", 0.5838, 0.2103, 0.2892], ["O", 0.4299, 0.8104, 0.1447], ["O", 0.0312, 0.8836, 0.6183], ["Y", 0.8141, 0.8829, 0.2936], ["Ga", 0.2859, 0.6145, 0.8736], ["O", 0.3835, 0.0185, 0.9576], ["O", 0.398, 0.0243, 0.2742], ["Ga", 0.6695, 0.4932, 0.4398], ["O", 0.3154, 0.6907, 0.3379], ["Y", 0.326, 0.5046, 0.3328], ["Ga", 0.2697, 0.4928, 0.6351], ["Y", 0.2919, 0.1088, 0.118], ["Ga", 0.2809, 0.7926, 0.0886], ["Ga", 0.5411, 0.6035, 0.6224], ["Y", 0.0293, 0.4618, 0.4399], ["O", 0.224, 0.6234, 0.7254], ["O", 0.4376, 0.246, 0.7726], ["O", 0.1841, 0.4511, 0.209], ["O", 0.9615, 0.2644, 0.3983], ["Ga", 0.7729, 0.6821, 0.0697], ["O", 0.8146, 0.5633, 0.4322], ["O", 0.8205, 0.9399, 0.1128], ["Y", 0.8145, 0.3709, 0.6684], ["O", 0.7981, 0.2377, 0.1576], ["O", 0.1489, 0.1012, 0.5512], ["O", 0.5423, 0.5819, 0.468], ["O", 0.6295, 0.06, 0.6026], ["Ga", 0.6686, 0.9546, 0.4774], ["O", 0.9567, 0.4848, 0.2591], ["O", 0.3782, 0.1954, 0.5407], ["O", 0.6872, 0.4347, 0.2937], ["O", 0.6875, 0.3434, 0.5108], ["Y", 0.0451, 0.5573, 0.1004], ["O", 0.4295, 0.4666, 0.1904], ["O", 0.5198, 0.8805, 0.5024], ["Y", 0.4887, 0.925, 0.6747], ["O", 0.926, 0.7033, 0.0368], ["O", 0.6667, 0.7383, 0.9637], ["O", 0.151, 0.7246, 0.1505], ["O", 0.0462, 0.8863, 0.8891], ["O", 0.6716, 0.5383, 0.7117]]}, "run_times": ["r²SCAN and HSE06 on the channel's crystal in our DFT code (4 atoms): 11 s on 16 vCPUs (Intel Xeon).", "melt, quench and vibrations of the glass with PET-MAD, 6 runs (100 atoms): 1,458 to 2,044 s each on 4 vCPUs (AMD EPYC).", "r²SCAN relaxation of the glass in our DFT code, 6 runs (100 atoms): 153 to 437 s each on 16 vCPUs (AMD EPYC, Intel Xeon).", "levels of the glass in our DFT code, once with HSE06 and twice with dielectric-dependent PBE0, 6 runs (100 atoms): 248 to 917 s each on 16 vCPUs (AMD EPYC, Intel Xeon).", "melt and quench of the insulator on the channel with PET-MAD, 10 runs (287 atoms): 673 to 2,195 s each on 16 vCPUs (AMD EPYC, Intel Xeon).", "r²SCAN relaxation of the stack in our DFT code, 10 runs (377 atoms): 387 to 1,108 s each on 16 vCPUs (Intel Xeon)."]}